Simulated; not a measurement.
{"formula": "KH3PO3F", "space_group": "P2_1/c", "property": "lattice thermal conductivity", "of": {"temperature_K": 300}, "method": {"name": "the phonons' Boltzmann equation with three-phonon, four-phonon and isotope scattering, and wave-like tunnelling between branches, on forces from r²SCAN", "program": "The DFT code, phono3py 4.13 and FourPhonon 1.3, with our own scripts for the force constants", "known_error": "In our tests near 300 K, some in PBEsol, crystals that were too anharmonic for this method or had imaginary modes came out at 0.3 to 4 times the measured value."}, "notes": ["An element's sites are numbered in the order in which the structure lists them.", "Wavevectors q are in the reciprocal axes of the conventional cell.", "The remaining notes are on the crystal's structure and ground state.", "The gap in r²SCAN is typically 20 to 30% too narrow, by our tests."], "caution": "Some of these results are doubtful; see the notes after them.", "values": {"conductivity_W_per_m_K": null}, "structure": {"cell": {"a": 6.489, "b": 10.817, "c": 7.768, "beta": 125.33}, "sites": [["K", "4e", 0.059, 0.1833, 0.4492], ["H", "4e", 0.2781, 0.0343, 0.8741], ["H", "4e", 0.2844, 0.5586, 0.7334], ["H", "4e", 0.418, 0.7197, 0.0548], ["P", "4e", 0.3968, 0.0425, 0.2062], ["O", "4e", 0.2241, 0.0713, 0.9623], ["O", "4e", 0.337, 0.5095, 0.2177], ["O", "4e", 0.3709, 0.1526, 0.3142], ["F", "4e", 0.255, 0.7303, 0.4569]], "relaxed_in": "r²SCAN", "starting_structure": "a measured one from the Crystallography Open Database"}, "ground_state": {"method": "r²SCAN", "program": "dft", "energy_above_hull_meV_per_atom": 14, "magnetic_order": "none"}, "notes_on_the_results": {"notes": ["The conductivity isn't settled, since the calculation gives its phonons a mean width of 17.8% of their frequencies, counting none as over 100%, which is too wide for the method, whose limit is 8%. That width may be the method's error, since the crystal has stiff bonds, with phonons up to 2919 cm⁻¹, and where such bonds swing, as in a molecular ion, this method can overstate four-phonon scattering. Without four-phonon scattering, whose calculated rates are unsure once they are so high, the mean width would be 5.4%. The fitted force constants give no imaginary phonon.", "The solution itself came to 1.06 W/(m K), as a mean over directions. That and the figures below may be far off, and count as no values. In our tests, crystals that were too anharmonic mostly came out at 0.4 to 0.9 times their measured conductivities, but CuI at 4 times. The force constants were fitted to the forces in 70 randomly displaced supercells, with Born charges found by perturbation theory with r²SCAN.", "By direction, the solution came to 1.23 W/(m K) along a, 0.93 along b and 1.02 along c, and its principal values are 0.93, 1.00 and 1.25. The lowest lies along b.", "The heat capacity is 1.84 MJ/(m³ K). In displacements as large as classical thermal motion's, the cubic forces are 18% of the harmonic ones. The strongest bonds set that figure, which says little of a loosely held atom. Over all the modes, most of which carry little heat, the phonons' widths are on average 17.8% of their frequencies, and would be 5.4% without four-phonon scattering. Four-phonon collisions make 39% of the scattering of those that carry the heat.", "Half of the heat is carried by phonons below 35 cm⁻¹, and nine tenths below 104, in a spectrum that reaches 2919 and whose widest gap runs from 1311 to 2115. Half is carried by free paths of over 5.3 nm, in modes that hold 0.58% of the heat capacity. Half is carried by phonons that are faster than 1.9 km/s, and half by those that live longer than 2.2 ps. These medians follow whichever modes still carry the heat, so more scattering can raise them.", "By frequency, in steps of 20 cm⁻¹ from zero, the shares of the heat are 20, 47, 15, 5, 2, 1, 1, 2 and 1%, with 4% above 180. By branch, counted from the lowest at each wavevector, the first 6 carry 27, 24, 23, 4, 3 and 3%, and the other 102 together 16%.", "These are the 8 modes with the largest shares of the heat on this mesh of 175 wavevectors, each with its number of equivalent wavevectors, its frequency, speed and lifetime, and their joint share: branch 3 at q = (1/7, 0, 0), ×2, 36 cm⁻¹, 3.6 km/s, 4.0 ps, 5.3%; branch 2 at q = (1/7, 0, 0), ×2, 21 cm⁻¹, 2.1 km/s, 8.3 ps, 3.7%; branch 3 at q = (0, 1/5, 0), ×2, 19 cm⁻¹, 2.9 km/s, 6.1 ps, 3.1%; branch 1 at q = (0, 1/5, 0), ×2, 12 cm⁻¹, 1.9 km/s, 12 ps, 2.9%; branch 3 at q = (1/7, 0, −1/5), ×2, 32 cm⁻¹, 3.5 km/s, 2.4 ps, 2.9%; branch 3 at q = (1/7, 1/5, −1/5), ×4, 37 cm⁻¹, 2.9 km/s, 2.2 ps, 2.9%; branch 1 at q = (0, 1/5, 1/5), ×4, 20 cm⁻¹, 2.0 km/s, 4.2 ps, 2.8%; branch 1 at q = (1/7, 1/5, −1/5), ×4, 18 cm⁻¹, 1.8 km/s, 5.0 ps, 2.6%. The modes nearest Γ also stand for the longer waves that the mesh misses, so their shares, and those of the lowest frequencies, depend on the mesh. The four-phonon rates are sampled at random, so the lifetime and share of a mode that is scattered mostly that way can be far off.", "It would be 18% higher without four-phonon scattering, the same with one isotope of each element, and the same by relaxation times, which treat every collision as resisting the flow. Tunnelling between modes gives 80% of it, or 0.85 W/(m K), which is left out of the shares of the heat above. Our own correction for the longest sound waves, which phono3py's mesh samples poorly, gives 4% of the conductivity. In grains of 100 nm, whose walls scatter every phonon, it is 1.05 W/(m K), or 99% as much. That includes 0.85 W/(m K) of tunnelling, which was calculated again with the walls' scattering added to the modes' widths. Of the heat in those grains, tunnelling aside, half is carried below 36 cm⁻¹ and nine tenths below 115, and the lowest three branches carry 72%. With tunnelling, the conductivity within such a grain is 1.21 W/(m K) along a, 0.92 along b and 1.01 along c. Tunnelling isn't calculated again for the mean values without four-phonon scattering and with one isotope of each element, but is held at 0.85 W/(m K).", "By the fitted force constants, the lowest optical mode at Γ is 44 cm⁻¹, with 44% of its kinetic energy on F, 23% on K, 20% on O (17% on O3) and 10% on P; and the lowest mode of the waves that double the cell, at q = (0, 1/2, 0), is 29 cm⁻¹, moving the atoms mostly along a, with 32% of its kinetic energy on O (12% on O3 and 11% on O1), 28% on K, 20% on P and 17% on F. Under 40 cm⁻¹ the fit can be off by tens of cm⁻¹, and can hide a weak instability. A mode can be low because its atoms are heavy, so these shares needn't show which atom is held most loosely.", "At 300 K its phonons are strongly damped. Heat then also shifts their frequencies, which is left out, and can change the value by a third or more. The widths and the four-phonon share may be too high, and the conductivity too low, since the crystal has stiff bonds, with phonons up to 2919 cm⁻¹, and where such bonds swing, as in a molecular ion, this method can overstate four-phonon scattering. Hydrogen's zero-point motion is large, and its effect on the force constants is left out. In our test, r²SCAN gave LiH 1.5 times its measured conductivity, and NaH 3 times a pressed pellet's.", "A separate calculation of its harmonic spectrum, by frozen waves, found no imaginary mode at its own wavevectors."]}, "run_times": {"this_property": ["Drawing of randomly displaced supercells: 5 s on 4 vCPUs (AMD EPYC).", "r²SCAN single point, 74 runs: from 6 s (108 atoms, 2 k-points) to 34 s (180 atoms, 6 k-points) on 16 vCPUs, summing to 16 min.", "r²SCAN DFPT permittivity and Born charges with their ground state (36 atoms, 24 k-points, further k-points of its own for the field's response): 21 s on 16 vCPUs (AMD EPYC).", "phono3py and FourPhonon, phonon Boltzmann transport with three-phonon scattering and randomly sampled four-phonon processes, after a fit of force constants to given forces (36 atoms, 175 three-phonon q-points): 20 min on 16 vCPUs (AMD EPYC).", "Together these used 9.8 vCPU-hours."]}}